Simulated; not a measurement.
{"formula": "NpHCl5", "space_group": "C2/c", "property": "relaxed structure and formation energy", "method": {"name": "r²SCAN+rVV10", "program": "dft", "known_error": "On compounds of Pa to Cm in our tests, with or without rVV10, it missed over 50 measured formation enthalpies by 0.07 to 0.08 eV per atom and 147 volumes by 2.2% on average."}, "notes": ["A learned potential took the relaxation's first steps, and DFT finished it. No distortion of lower symmetry was looked for, except any that an order of spins or orbitals brings, so the crystal may be unstable against one.", "The values with spin–orbit coupling rest on a further run, with no atom moved and the spins started along c. All the others leave it out. With Pa to Cm we haven't tested the coupling's effect on the formation energy against measurement, and it can differ much between functionals and between programs.", "The hull is built from a list of measured and predicted phases of these elements, in the same method. Most of those were relaxed by a learned potential and then loosely by DFT, which in a few left the potential's cell as it was.", "In our tests the cohesive energies of Th to Cm missed by up to 1 eV per atom.", "A label such as Cl1 counts that element's sites, in the structure's order.", "The formation energy is relative to α-Np, H₂ molecules and Cl₂ molecules.", "Our list of phases has no other structure of this formula, so none was compared.", "A partly filled 5f shell has several states in r²SCAN, and a calculation can end in one that is up to 0.1 eV per atom above the lowest, with another gap and another ranking of the magnetic orders.", "The moments on neptunium are the spins alone, without the orbital moment, which opposes the spin and is usually as large or larger. The real moments on neptunium, and their order, may be quite different, or they may vanish.", "Neptunium has no stable isotope, so this crystal is radioactive.", "r²SCAN+rVV10 can choose the wrong magnetic order, or give one to a crystal that really has none."], "caution": "Some of these results are doubtful; see the notes after them.", "values": {"formation_energy_eV_per_atom": -1.686, "energy_above_hull_meV_per_atom": 56, "cohesive_energy_eV_per_atom": 3.66, "band_gap_eV": 1.44, "gap_is_direct": true, "least_direct_gap_eV": 1.44, "density_g_per_cm3": 3.79, "volume_Å3_per_atom": 26.02, "magnetic_order": "ferromagnetic", "kind_of_order_is_decided_in_this_method": false, "net_moment_μB_per_formula_unit": 3.0, "formation_energy_with_spin_orbit_eV_per_atom": -1.682, "band_gap_with_spin_orbit_eV": 1.4, "dimensions_of_bonding": 2, "is_polar": false, "nearest_neighbours_Å": {"H–Cl": 1.56, "Np–Cl": 2.49}, "neighbours": {"Np": "6 Cl (2 at 2.49, 2 at 2.69 and 2 at 2.70 Å) [NpCl₆ octahedron, angles 85 to 95°]", "H": "2 Cl at 1.56 Å (176° apart)", "Cl1": "2 Np at 2.69 Å (125° apart)", "Cl2": "1 H at 1.56 Å and 1 Np at 2.70 Å", "Cl3": "1 Np at 2.49 Å"}, "lowest_mixture_of_other_formulas": [{"formula": "NpCl4", "space_group": "I4_1/a", "share_of_atoms": 0.714, "formation_energy_eV_per_atom": -2.186, "structure_is_by_analogy": true}, {"formula": "HCl", "space_group": "Cmc2_1", "share_of_atoms": 0.286, "formation_energy_eV_per_atom": -0.632, "structure_is_from": "the Materials Project"}], "energy_above_that_mixture_meV_per_atom": 56}, "structure": {"cell": {"a": 6.809, "b": 12.428, "c": 9.005, "beta": 107.03}, "sites": [["Np", "4c", 0.25, 0.25, 0], ["H", "4e", 0, 0.147, 0.25], ["Cl", "4e", 0, 0.6501, 0.25], ["Cl", "8f", 0.0559, 0.1427, 0.4303], ["Cl", "8f", 0.2065, 0.4024, 0.1672]], "relaxed_in": "r²SCAN+rVV10", "before_relaxation": {"source": "a calculated one from the Alexandria database", "space_group": "C2/c", "cell": {"a": 7.46, "b": 13.148, "c": 9.142, "beta": 107.19}, "sites": [["Np", "4c", 0.25, 0.25, 0], ["H", "4e", 0, 0.1583, 0.25], ["Cl", "4e", 0, 0.6677, 0.25], ["Cl", "8f", 0.0317, 0.1526, 0.4264], ["Cl", "8f", 0.2085, 0.3992, 0.1549]]}}, "notes_on_the_results": {"notes": ["Through its 6 Cl, Np shares corners with 2 Np (Np–Cl–Np 125°).", "The strongest bonds, judged by their lengths, form layers, and the shortest contact between those is Cl–Cl at 3.55 Å.", "The NpCl₄ in the mixture lies 5 meV per atom below a measured form, which is in space group I4_1/amd (COD 4031207).", "The magnetic order is undecided, since the lowest states are too close to rank with confidence.", "The band gap is direct, at the zone-boundary point k = (0, 1, 0). Both edges of the gap belong to the majority spin. The conduction bands are as low at Γ, to within 0.01 eV. r²SCAN puts the filled 5f levels of neptunium too high and the empty ones too low, so the real gap may be much wider than r²SCAN's, as it was by 1.5 to 2 eV in our tests of three dioxides. Here k is in the reciprocal axes of the conventional cell."]}, "run_times": {"relaxation_and_ground_state": ["The learned potential PET-OMat, first guess at the structure, which DFT may not use (14 atoms): 15 s on 4 vCPUs (Intel Xeon).", "r²SCAN+rVV10 single point, 3 runs (14 atoms): from 1.8 min (30 k-points, light settings) to 2.6 min (3×3×3 k-mesh, spin-polarised) on 4 vCPUs (Intel Xeon), summing to 6.4 min.", "r²SCAN+rVV10 single point, 18 runs (spin-polarised, light settings): from 35 s (14 atoms, 48 k-points) to 8.4 min (28 atoms, 40 k-points) on 16 vCPUs (Intel Xeon), summing to 38 min.", "r²SCAN+rVV10 relaxation, 7 runs (spin-polarised): from 81 s (14 atoms, 30 k-points, 2 steps) to 17 min (56 atoms, 48 k-points, 2 steps) on 16 vCPUs (Intel Xeon), summing to 42 min.", "r²SCAN+rVV10 single point with band energies, 3 runs (14 atoms, spin-polarised): from 91 s (18 k-points, bands at 14 k-points) to 5.8 min (192 k-points, bands at 76 k-points) on 16 vCPUs (Intel Xeon), summing to 13 min.", "r²SCAN+rVV10+SOC single point with band energies (14 atoms, 18 k-points, bands at 14 k-points): 2.3 min on 16 vCPUs (Intel Xeon).", "Together these used 26 vCPU-hours."]}}